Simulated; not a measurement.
{"formula": "NbV2", "space_group": "P6_3/mmc", "property": "Bader charges", "method": {"name": "r²SCAN, with Bader's analysis of the density", "program": "our DFT code", "known_error": "In our tests on over 100 crystals, our DFT code's and VASP's mean charges of an element differed by 0.01 e in the median, and by about 0.3 e at most, in perchlorates, where our DFT code's match a calculation with all the electrons."}, "notes": ["Sites are numbered by element in the order of the structure's list, and are given only where an element's atoms differ by 0.05 e or more.", "A Bader charge is not an oxidation state: in a salt it's usually smaller, and in an alloy it also counts how the atoms share the space.", "Our own script averages the atoms' charges, and gives any maximum of the density on a bond between two like atoms of a non-metal or metalloid to those atoms.", "Electrons between the atoms, as in an electride, count as an atom's unless the density has a maximum there."], "structure": {"cell": {"a": 5.092, "c": 8.056}, "sites": [["Nb", "4f", "1/3", "2/3", 0.0615], ["V", "2a", 0, 0, 0], ["V", "6h", 0.8308, 0.6616, 0.25]], "relaxed_in": "r²SCAN", "starting_structure": "a calculated one from the Open Quantum Materials Database"}, "values": {"mean_charges_e": {"Nb": 0.39, "V": -0.19}, "charges_of_unlike_sites_e": {"V1": -0.26, "V2": -0.17}, "mean_basin_volumes_Å3": {"Nb": 17.2, "V": 14.0}}, "ground_state": {"method": "r²SCAN", "program": "our DFT code", "energy_above_hull_meV_per_atom": 0, "magnetic_order": "none"}, "run_times": {"this_property": ["Our DFT code, r²SCAN single point with Bader charges (12 atoms, 600 k-points): 34 s on 4 vCPUs (AMD EPYC)."]}}